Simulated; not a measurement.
{"formula": "Ba3SrCa2Te6", "space_group": "C2/m", "property": "dielectric response", "method": {"name": "r²SCAN perturbation theory for the field, and r²SCAN+rVV10 finite displacements for the vibrations, at 0 K", "program": "dft", "known_error": "In our tests against measurements, in r²SCAN, electronic permittivities of main-group and closed-shell compounds were typically 4% too high (65 crystals), and static ones under 20 were 4% off (85, mostly measured at room temperature)."}, "notes": ["The indices and the reflectance, at normal incidence, hold well below the gap and above the vibrations, and the polarisability is by Clausius and Mossotti's relation. A single permittivity is a mean over directions, and the single index and the reflectance follow from the mean electronic permittivity. The principal indices are listed lowest first, and the birefringence is their spread.", "Tensors have x along a and y in the plane of a and b, and a Born tensor is that of the atom at its site's listed position, with a row for each direction of the field. An element's sites are numbered in the structure's order.", "The listed frequencies are harmonic, at Γ and transverse, with each degenerate set given once. Stability away from Γ wasn't calculated.", "The values leave out spin–orbit coupling.", "The remaining notes are on the crystal's structure and ground state.", "The gap in r²SCAN+rVV10 is typically 20 to 30% too narrow, by our tests.", "With spin–orbit coupling a gap in r²SCAN+rVV10 is usually too narrow, so it needn't be nearer the real one than the gap without."], "structure": {"cell": {"a": 20.774, "b": 4.76, "c": 9.539, "beta": 103.43}, "sites": [["Ba", "2a", 0, 0, 0], ["Ba", "4i", 0.3341, 0, 0.6678], ["Sr", "2c", 0, 0, 0.5], ["Ca", "4i", 0.3321, 0, 0.165], ["Te", "4i", 0.1645, 0, 0.5994], ["Te", "4i", 0.1722, 0, 0.0693], ["Te", "4i", 0.4934, 0, 0.2552]], "relaxed_in": "r²SCAN+rVV10", "starting_structure": "a calculated one from the Alexandria database"}, "values": {"static_permittivity": 11.3, "electronic_permittivity": 5.62, "ionic_permittivity": 5.64, "refractive_index": 2.37, "principal_refractive_indices": [2.366, 2.367, 2.382], "birefringence": 0.016, "reflectance_below_the_gap": 0.166, "electronic_polarisability_Å3_per_formula_unit": 66.4, "static_permittivity_tensor": [[11.3, 0, -0.1], [0, 11.2, 0], [-0.1, 0, 11.3]], "electronic_permittivity_tensor": [[5.64, 0, -0.04], [0, 5.6, 0], [-0.04, 0, 5.63]], "born_charges_e": [{"site": "Ba1", "mean": 2.54, "tensor": [[2.62, 0, -0.14], [0, 2.5, 0], [-0.14, 0, 2.5]]}, {"site": "Ba2", "mean": 2.56, "tensor": [[2.6, 0, -0.11], [0, 2.46, 0], [-0.1, 0, 2.61]]}, {"site": "Sr", "mean": 2.35, "tensor": [[2.29, 0, 0.12], [0, 2.36, 0], [0.13, 0, 2.38]]}, {"site": "Ca", "mean": 2.37, "tensor": [[2.33, 0, 0.09], [0, 2.47, 0], [0.09, 0, 2.32]]}, {"site": "Te1", "mean": -2.46, "tensor": [[-2.42, 0, 0.02], [0, -2.47, 0], [0.01, 0, -2.49]]}, {"site": "Te2", "mean": -2.46, "tensor": [[-2.46, 0, 0.02], [0, -2.46, 0], [0.02, 0, -2.45]]}, {"site": "Te3", "mean": -2.45, "tensor": [[-2.5, 0, -0.01], [0, -2.42, 0], [-0.01, 0, -2.43]]}], "infrared_active_frequencies_cm-1": [41, 41, 58, 81, 85, 85, 90, 96, 98, 103, 106, 117, 124, 125, 130, 137, 153, 175], "permittivity_that_each_adds": [0.0, 0.0, 0.0, 0.0, 0.5, 0.5, 0.0, 0.17, 0.07, 0.06, 1.09, 0.29, 0.31, 0.41, 0.67, 0.96, 0.33, 0.26], "other_optical_frequencies_cm-1": [43, 43, 61, 81, 85, 88, 94, 100, 101, 105, 108, 112, 137, 147, 170], "highest_polar_longitudinal_frequency_cm-1": 194}, "ground_state": {"method": "r²SCAN+rVV10", "program": "dft", "energy_above_hull_meV_per_atom": 23, "magnetic_order": "none"}, "notes_on_the_results": {"notes": ["Of the 5.64 that the ions add to the mean permittivity, 1.09 comes from the vibration at 106 cm⁻¹ (kinetic energy 52% Ba and 44% Te), 0.96 from that at 137 cm⁻¹ (82% Ca and 17% Te) and 0.67 from that at 130 cm⁻¹ (57% Sr, 23% Te and 14% Ca). The lowest vibration that adds 0.1 or more is at 85 cm⁻¹ (66% Ba and 25% Te), and adds 0.50. The polar vibrations' mean frequency, weighted by what each adds and taken over inverse squares, is 112 cm⁻¹.", "The lowest optical vibration's kinetic energy is 53% Te, 34% Ba and 10% Sr, and the highest one's 85% Ca.", "The structure's symmetry forbids piezoelectricity."]}, "run_times": {"this_property": ["r²SCAN+rVV10 finite-difference Γ-point phonons with their ground state (12 atoms, 36 k-points): 2.4 min on 16 vCPUs (Intel Xeon).", "r²SCAN DFPT permittivity and Born charges with their ground state (12 atoms, 36 k-points, further k-points of its own for the field's response): 88 s on 16 vCPUs (AMD EPYC).", "Together these used 61 vCPU-minutes."]}}